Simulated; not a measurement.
{"title": "H₂O forming from OH and a neighbouring OH, on bare β-Ga₂O₃(010) (after 2 HF)", "sort": "an anion's removal by a neighbour's proton", "process": "chemical etching, by neutral molecules or atoms in a vacuum, with no ions, light or solvent", "equation": "*OH + *OH → *O + H₂O(g)", "notation": "A star marks an atom that is bound to the rest of the solid, a dot a dangling bond, and (g) one molecule or atom in the gas.", "surface": "bare β-Ga₂O₃(010). The surface had already been through *Ga + *O + HF(g) → *Ga–F + *O–H. Then came *Ga + *O + HF(g) → *Ga–F + *O–H. Each earlier step gave the lowest such product that a search found, whatever its barrier. Their halogens were then tried in other places nearby, which gave no form over 0.1 eV lower.", "series": [{"series": "An anion takes a neighbour's proton and leaves (the earlier steps: 2 × HF)", "what_changes": "the surface and its site", "here": "bare β-Ga₂O₃(010); OH"}], "method": {"slab": "The slab was cut from the bulk crystal, with 6 planes, of which the lowest 2 are held. Its back is bare and relaxed. For this record DFT relaxed all but the 40 held atoms of the slab's 124 (Ga₄₈H₂O₇₂F₂), in a periodic cell of 11.59 by 12.21 Å at 104° (1.37 nm²) that is 22.5 Å high. The cell's sides and the held atoms' places were set beforehand, with our DFT code, another plane-wave PAW code.", "dft": "Plane-wave PAW DFT in VASP 6.6.1, with a cutoff of 500 eV, the Γ point alone, Gaussian smearing of 0.01 eV and a dipole correction. Each gas is one molecule in a box, at the same cutoff. The PAW datasets are VASP's F_GW_new, Ga_d, H_GW and O_GW_new, whose projectors are applied in real space on slabs. Structures were converged on r²SCAN+rVV10's own forces, to 0.03 eV/Å unless a doubt says otherwise, by our optimiser, in which a learned potential only chooses the next point. Each energy is then a single point from a fresh start, with its total moment held at a whole number. Where a closed shell on a slab had orbitals that polarise easily, or a narrow gap, a start with opposed moments was tried too, and a triplet if that won, if the gap was narrow or, in r²SCAN+rVV10, if one atom had filled and empty levels close together. A molecule with a small gap was tried at other total moments. Other methods began from r²SCAN+rVV10's moments, and on a slab kept an open shell's total. The lowest state is given, and that search can miss a lower one. The values in HSE06-D3(BJ), rev-vdW-DF2 and RPBE are such single points on r²SCAN+rVV10's structures, and not those methods' own minima or saddles. RPBE has no dispersion term, so can put a state that dispersion binds, as it does a large adsorbed molecule, far too high. Short launches in RPBE start each run, seed its spins, and print the charges of r²SCAN+rVV10's orbitals, which they then hold still. Their energies and forces, of which VASP can warn, aren't used. HSE06's exact exchange is on VASP's coarser grid (PRECFOCK = Fast), which by an estimate puts about 1% of such cases off by 0.02 to 0.05 eV, or over 10% of a small value.", "search": "Paths were searched with the potential PET-MAD (PET-MAD-S 1.6, learned from r²SCAN without spin), with D3(BJ) added. From 2 choices of reacting atoms it relaxed 96 poses with the bonds half made, tried to climb from 2 of them to saddles, and drove the bonds from 10 other starts, and found 12 paths, repeats included. 4 of the lowest paths were then tried in DFT. The record gives the lowest, preferring those without side reactions. Each saddle has a negative curvature in DFT, and was followed down on both sides. A lower path, or another reaction altogether, may exist. Beside those counts, a second search from 22 new starts, with another learned potential, offered DFT two further paths. The path that is given came from it. The lowest product was also sought by a second search, from new starts.", "zero_point_terms": "They are harmonic, from the vibrations of 12 atoms at and around the reacting bonds, with all the others held. DFT's are from central differences of 0.03 Å, which soften the turning of an X–H, so that a free H₂'s or HF's reads up to about 200i cm⁻¹. "}, "known_errors": ["This sort of step hasn't been checked against measurements. Where 17 saddles from the same search were set against experiments, mostly for small molecules on silicon and metals, r²SCAN+rVV10's energy from the gas was off by 0.38 eV on average (70% of their mean size), and too low in 16. These checks, and any counts of repeated searches, are from calculations in our DFT code, another code. The quickest 26 of 28 steps that were searched afresh in both codes had the same sort of outcome, though in one a search found only a part of the path. Their r²SCAN+rVV10 barriers and other energies differed by a mean 0.018 eV (under 2%), and by at most 0.05 eV but for two reaction energies (0.13 and 0.28 eV), whose searches probably found different products. The other 2 weren't compared.", "In a random 44 steps with a whole barrier, a harder search from another seed moved that by a mean 0.04 eV (3%), and lowered no highest saddle by over 0.05 eV, but in two it found only a barrier 0.3 or 0.5 eV (5 or 48%) higher. Of eight with a partial or stray path, it lowered one by 1.05 eV (75% of those barriers' mean). Of 11 with no barrier, it gave a saddle in one. ", "Energies are electronic ones, extrapolated to no smearing, with no zero-point, thermal or entropy terms and no spin–orbit coupling. They hold for this slab and coverage, and the slab's size wasn't varied for this case.", "A surface that earlier steps prepared may not be in its lowest form. "], "doubts": ["Some of these results are doubtful; see the notes after them."], "reacting_bonds": {"mechanism_searched": "A proton moves from OH to OH, which leaves as H₂O.", "site_and_mechanism": "directly", "bonds_to_form": ["O111–H122"], "bonds_to_break": ["O113–H122"], "bonds_free_to_break_or_stay": ["O111–Ga101", "O111–Ga104"]}, "outcome": "One saddle was found on the path. The step's largest rise is from the surface before the step to the products apart. The path's end is barely a minimum, and would hardly last.", "values": [{"quantity": "barrier, for a later part of the step", "definition": "The energy of the saddle less that of the surface before the step. The path itself starts 0.42 eV above the latter, and no barrier between those two was calculated.", "eV": {"r²SCAN+rVV10": 1.75, "HSE06-D3(BJ)": 1.81, "rev-vdW-DF2": 1.63, "RPBE": 1.65}, "agreement": "The slab's 3 methods with dispersion span 0.18 eV, or 10% of r²SCAN+rVV10's value.", "zero_point_term_to_add_eV": {"r²SCAN+rVV10": -0.1}}, {"quantity": "reverse barrier, for a part of the step", "definition": "The energy of the saddle less that of the path's end.", "eV": {"r²SCAN+rVV10": 0.01, "HSE06-D3(BJ)": 0.03, "rev-vdW-DF2": 0.02, "RPBE": 0.08}, "agreement": "The slab's 3 methods with dispersion span 0.02 eV.", "zero_point_term_to_add_eV": {"r²SCAN+rVV10": -0.06}}, {"quantity": "largest rise", "definition": "Each method's own largest rise from one state to a later one, between the reactants and the products, among the states that it calculated. In r²SCAN+rVV10 it's from the surface before the step to the products apart. In r²SCAN+rVV10 its surface after the step lies 0.46 eV above the lowest product found, so a better way to the gas may need up to that much less.", "eV": {"r²SCAN+rVV10": 2.88, "HSE06-D3(BJ)": 2.8, "rev-vdW-DF2": 2.6, "RPBE": 2.12}, "agreement": "The slab's 3 methods with dispersion span 0.28 eV, or 10% of r²SCAN+rVV10's value.", "zero_point_term_to_add_eV": {"r²SCAN+rVV10": -0.11}}, {"quantity": "reaction energy", "definition": "The energy of the products apart less that of the surface before the step. It's negative where the step releases energy. The surface after was relaxed from this path's end, and may not be in its lowest form.", "eV": {"r²SCAN+rVV10": 2.88, "HSE06-D3(BJ)": 2.8, "rev-vdW-DF2": 2.6, "RPBE": 2.12}, "agreement": "The slab's 3 methods with dispersion agree on the sign, and span 0.28 eV, or 10% of r²SCAN+rVV10's value. RPBE, without dispersion, has the same sign as r²SCAN+rVV10.", "zero_point_term_to_add_eV": {"r²SCAN+rVV10": -0.11}}, {"quantity": "reaction energy to the lowest product found", "definition": "The same equation's energy, to the lowest product of a separate search over sites and conformers, which a learned potential proposed and DFT relaxed. No path to that product was calculated. This case's series take this value. Its route or site: directly. In it Ga101 is bonded to O110, O113, O99 and F123; Ga104 is bonded to O116, F121, O98 and O90; O113 is bonded to Ga101, Ga105 and Ga87. The lowest product also has Ga85–F121, Ga86–O116, Ga87–O113, O90–Ga104, Ga101–F123, Ga103–F123, Ga104–F121 and Ga105–O113 formed, and Ga102–F123, Ga103–O113, Ga104–F123 and Ga105–F121 parted, which its energy includes. r²SCAN+rVV10 chose that product, and in RPBE the record's other one is lower.", "eV": {"r²SCAN+rVV10": 2.42, "HSE06-D3(BJ)": 2.48, "rev-vdW-DF2": 2.29, "RPBE": 2.24}, "agreement": "The slab's 3 methods with dispersion agree on the sign, and span 0.19 eV, or 8% of r²SCAN+rVV10's value. RPBE, without dispersion, has the same sign as r²SCAN+rVV10."}, {"quantity": "reaction energy before anything leaves", "definition": "The energy of the path's end less that of the surface before the step.", "eV": {"r²SCAN+rVV10": 1.74, "HSE06-D3(BJ)": 1.78, "rev-vdW-DF2": 1.6, "RPBE": 1.57}, "agreement": "The slab's 3 methods with dispersion agree on the sign, and span 0.18 eV, or 10% of r²SCAN+rVV10's value. RPBE, without dispersion, has the same sign as r²SCAN+rVV10.", "zero_point_term_to_add_eV": {"r²SCAN+rVV10": -0.03}}, {"quantity": "desorption energy of what leaves", "definition": "The energy of the products apart less that of the path's end. It includes the surface's relaxation afterwards, and no barrier to it was searched for. In r²SCAN+rVV10 its surface after the step lies 0.46 eV above the lowest product found, so a better way to the gas may need up to that much less.", "eV": {"r²SCAN+rVV10": 1.15, "HSE06-D3(BJ)": 1.03, "rev-vdW-DF2": 0.99, "RPBE": 0.55}, "agreement": "The slab's 3 methods with dispersion agree on the sign, and span 0.16 eV, or 14% of r²SCAN+rVV10's value. RPBE, without dispersion, has the same sign as r²SCAN+rVV10.", "zero_point_term_to_add_eV": {"r²SCAN+rVV10": -0.08}}], "states": {"about": "All of these are r²SCAN+rVV10's, unless a key names another method. An atom's number is its place in the cell, and a bonded neighbour is any atom within about 1.3 times the sum of the covalent radii, which at a saddle can be a mere contact. Energies count from the surface before the step, with any arriving gas far away. An imaginary wavenumber is from DFT's curvature along a direction that the optimiser's model gave, so its size is roughly a lower limit. Stiff vibrations are the harmonic ones above 1300 cm⁻¹, of the atoms around the reacting bonds alone. A slab's gap and edges are those of the whole thin slab at its k-points, surface states and underside included, so they aren't the material's own. Where a molecule has no bound empty level, its LUMO is a state of its box. The dipole is the whole cell's, and is positive where its positive end is on top. Bader's charges are from VASP's smooth valence density, in basins that critic2 found, and in tests lay up to 0.23 e from those of our DFT code (about 6% of Si's, and 10% of H's). ", "in_order": [{"state": "the surface before the step", "is": "a minimum", "energy_eV": 0.0, "lengths_Å": {"O111–H122": 3.82, "O113–H122": 0.98, "O111–Ga101": 1.94, "O111–Ga104": 1.92}, "stiff_vibrations_per_cm": [3491, 3775], "bonded_neighbours_Å": {"Ga101": "O110 1.76, O99 1.87, O113 1.92, O111 1.94", "Ga104": "O116 1.77, O98 1.85, O111 1.92, F123 1.91", "O111": "H124 0.96, Ga104 1.92, Ga101 1.94", "O113": "H122 0.98, Ga101 1.92, Ga103 1.94", "H122": "O113 0.98"}, "bader_charges_e": {"Ga101": 1.91, "Ga104": 1.93, "O111": -1.31, "O113": -1.3, "H122": 0.71}, "gap_eV": {"r²SCAN+rVV10": 1.79, "HSE06-D3(BJ)": 2.96}, "band_edges_from_the_vacuum_eV": {"r²SCAN+rVV10": {"highest_filled": -6.36, "lowest_empty": -4.57}, "HSE06-D3(BJ)": {"highest_filled": -7.17, "lowest_empty": -4.2}}, "dipole_e_Å": -0.06, "angles_deg": {"Ga104–O111–Ga101": 121}}, {"state": "the path's start", "is": "a minimum", "energy_eV": 0.42, "lengths_Å": {"O111–H122": 3.07, "O113–H122": 0.97, "O111–Ga101": 3.19, "O111–Ga104": 1.89}, "other_bonds_since_the_reactants": "Ga85–O111, Ga86–O116 and Ga101–F121 formed"}, {"state": "the saddle", "is": "a saddle", "energy_eV": 1.75, "lengths_Å": {"O111–H122": 1.1, "O113–H122": 1.47, "O111–Ga101": 2.9, "O111–Ga104": 1.99}, "angles_deg": {"O113–H122–O111": 169, "Ga101–O111–H122": 44, "Ga104–O111–H122": 148}, "imaginary_wavenumber_per_cm": 223, "stiff_vibrations_per_cm": [1458, 1702, 3729], "bonded_neighbours_Å": {"Ga101": "O110 1.75, O113 1.82, O99 1.92, F121 2.00", "Ga104": "O116 1.77, O98 1.83, O111 1.99, F123 1.91", "O111": "H124 0.97, H122 1.10, Ga104 1.99", "O113": "Ga101 1.82, Ga103 1.89", "H122": "O111 1.10"}, "bader_charges_e": {"Ga101": 1.89, "Ga104": 1.93, "O111": -1.32, "O113": -1.21, "H122": 0.66}, "gap_eV": {"r²SCAN+rVV10": 1.86, "HSE06-D3(BJ)": 3.04}, "dipole_e_Å": -0.1, "other_bonds_since_the_reactants": "Ga101–F121 formed"}, {"state": "the path's end", "is": "a minimum", "energy_eV": 1.74, "lengths_Å": {"O111–H122": 1.01, "O113–H122": 1.82, "O111–Ga101": 3.02, "O111–Ga104": 2.03}, "stiff_vibrations_per_cm": [1663, 2838, 3727], "bonded_neighbours_Å": {"Ga101": "O110 1.75, O113 1.80, O99 1.93, F121 2.02", "Ga104": "O116 1.77, O98 1.82, O111 2.03, F123 1.90", "O111": "H124 0.97, H122 1.01, Ga104 2.03", "O113": "Ga101 1.80, Ga103 1.85", "H122": "O111 1.01"}, "bader_charges_e": {"Ga101": 1.88, "Ga104": 1.93, "O111": -1.34, "O113": -1.21, "H122": 0.69}, "gap_eV": {"r²SCAN+rVV10": 1.87, "HSE06-D3(BJ)": 3.04}, "dipole_e_Å": -0.11, "other_bonds_since_the_reactants": "Ga101–F121 formed"}, {"state": "the surface after the step", "is": "a minimum", "bonded_neighbours_Å": {"Ga101": "O110 1.76, O113 1.77, O99 1.97, F121 2.13", "Ga104": "O116 1.76, O98 1.82, O100 2.03, F123 1.91", "O113": "Ga101 1.77, Ga103 1.80"}, "bader_charges_e": {"Ga101": 1.86, "Ga104": 1.88, "O113": -1.18}, "gap_eV": {"r²SCAN+rVV10": 1.82, "HSE06-D3(BJ)": 2.99}, "band_edges_from_the_vacuum_eV": {"r²SCAN+rVV10": {"highest_filled": -6.98, "lowest_empty": -5.16}, "HSE06-D3(BJ)": {"highest_filled": -7.81, "lowest_empty": -4.82}}, "dipole_e_Å": -0.52, "other_bonds_since_the_reactants": "O100–Ga104 and Ga101–F121 formed"}, {"state": "the leaving gas", "is": "a molecule of H₂O", "lengths_Å": {"O111–H122": 0.96}, "stiff_vibrations_per_cm": [1636, 3784, 3887], "bonded_neighbours_Å": {"O111": "H124 0.96, H122 0.96", "H122": "O111 0.96"}, "bader_charges_e": {"O111": -1.26, "H122": 0.62}, "homo_lumo_gap_eV": {"r²SCAN+rVV10": 7.2, "HSE06-D3(BJ)": 7.96}}]}, "structures": {"about": "Positions in Å of the reacting groups and the atoms that hold them, with the vacuum along +z. The minima and saddles are r²SCAN+rVV10's. The slab is periodic in its plane, so two bonded atoms may be printed a cell apart.", "the path's start": "Ga85 4.47 -1.87 12.26; O98 7.31 -0.02 12.23; O99 4.23 0.03 12.25; Ga101 4.24 1.06 13.80; Ga103 1.72 -1.01 13.75; Ga104 7.65 -1.08 13.67; O110 5.79 1.86 13.89; O111 5.87 -1.68 13.87; O113 2.96 0.09 14.86; O116 8.93 -2.35 13.80; F121 3.02 2.57 14.21; H122 3.42 -0.59 15.37; F123 8.70 0.01 14.83; H124 5.71 -2.37 14.53", "the saddle": "Ga85 4.30 -1.88 12.08; O98 7.28 -0.12 12.39; O99 4.31 0.03 12.22; Ga101 4.28 1.15 13.78; Ga103 2.00 -0.87 13.91; Ga104 7.49 -1.05 13.96; O110 5.80 2.01 13.79; O111 5.70 -1.15 14.83; O113 3.40 -0.02 14.85; O116 8.05 -2.64 14.49; F121 3.01 2.63 14.22; H122 4.67 -0.76 14.89; F123 8.87 -0.06 14.84; H124 5.73 -1.96 15.35", "the path's end": "Ga85 4.29 -1.87 12.08; O98 7.29 -0.13 12.40; O99 4.31 0.03 12.23; Ga101 4.26 1.13 13.82; Ga103 1.98 -0.86 13.92; Ga104 7.60 -1.05 13.93; O110 5.80 1.97 13.81; O111 5.83 -1.20 14.91; O113 3.30 0.03 14.87; O116 8.10 -2.65 14.50; F121 3.03 2.68 14.26; H122 4.88 -0.85 14.97; F123 8.94 -0.06 14.84; H124 5.87 -2.05 15.38"}, "notes_on_the_results": {"doubts": ["The path's start lies 0.42 eV above the surface before the step. No path up to it was converged, so a higher saddle may lie there.", "By the path's start O111 and O116 have already moved by over 1 Å, with Ga85–O111, Ga86–O116 and Ga101–F121 formed, and Ga101–O111 parted. No saddle was located for that, and one may lie higher."]}, "run_times": ["search for the lowest product with the learned potential PET-MAD and D3(BJ), 3 runs (122 to 124 atoms): 246 to 548 s each on 16 vCPUs (AMD EPYC).", "r²SCAN+rVV10 relaxation in VASP, with the learned potential PET-MAD choosing the steps, 14 runs (120 to 124 atoms): 532 to 2,194 s each on 32 vCPUs (AMD EPYC, Intel Xeon).", "r²SCAN+rVV10 single point in VASP, after a rough start in RPBE, 19 runs (120 to 124 atoms): 418 to 17,375 s each on 32 vCPUs (AMD EPYC, Intel Xeon).", "r²SCAN+rVV10 relaxation of a molecule in VASP, with the learned potential PET-MAD choosing the steps, 2 runs (2 to 3 atoms): 110 to 112 s each on 8 vCPUs (AMD EPYC, Intel Xeon).", "r²SCAN+rVV10 single point of a molecule in VASP, after a rough start in RPBE, 2 runs (2 to 3 atoms): 94 to 107 s each on 8 vCPUs (AMD EPYC, Intel Xeon).", "relaxations with the learned potential PET-MAD and D3(BJ), 3 runs (121 to 124 atoms): 223 to 498 s each on 8 vCPUs (AMD EPYC, Intel Xeon).", "search for the step's paths with the learned potential PET-MAD and D3(BJ) (124 atoms): 768 s on 16 vCPUs (AMD EPYC).", "starts for a second search with the learned potential PET-MAD and D3(BJ) (124 atoms): 340 s on 8 vCPUs (AMD EPYC).", "searches for saddles and their ends with a learned potential, and not DFT (124 atoms): 19 s on one shared H100.", "single points on a second search's paths with the learned potential PET-MAD and D3(BJ) (124 atoms): 64 s on 4 vCPUs (Intel Xeon).", "r²SCAN+rVV10 search for saddles and their ends in VASP, with the learned potential PET-MAD choosing the steps (124 atoms): 8,809 s on 32 vCPUs (AMD EPYC).", "first guesses at the step's saddles with the learned potential PET-MAD and D3(BJ) (124 atoms): 244 s on 16 vCPUs (Intel Xeon).", "relaxations with a learned potential, and not DFT (121 atoms): 13 s on one shared H100.", "checks of the proposed structures with the learned potential PET-MAD and D3(BJ) (124 atoms): 48 s on 8 vCPUs (AMD EPYC).", "rev-vdW-DF2 single point in VASP, after a rough start in RPBE, 5 runs (121 to 124 atoms): 497 to 542 s each on 16 vCPUs (Intel Xeon).", "RPBE single point in VASP, after a rough start in RPBE, 5 runs (121 to 124 atoms): 427 to 505 s each on 16 vCPUs (AMD EPYC, Intel Xeon).", "HSE06-D3(BJ) single point in VASP, after a rough start in RPBE, 5 runs (121 to 124 atoms): 1,038 to 1,561 s each on 32 vCPUs (AMD EPYC, Intel Xeon).", "rev-vdW-DF2 single point of a molecule in VASP, after a rough start in RPBE (3 atoms): 57 s on 8 vCPUs (AMD EPYC).", "RPBE single point of a molecule in VASP, after a rough start in RPBE (3 atoms): 25 s on 8 vCPUs (AMD EPYC).", "HSE06-D3(BJ) single point of a molecule in VASP, after a rough start in RPBE (3 atoms): 84 s on 8 vCPUs (AMD EPYC).", "r²SCAN+rVV10 force constants by finite differences in VASP, 4 runs (121 to 124 atoms): 15,515 to 18,175 s each on 32 vCPUs (AMD EPYC, Intel Xeon).", "r²SCAN+rVV10 force constants by finite differences in VASP (3 atoms): 662 s on 8 vCPUs (AMD EPYC)."]}